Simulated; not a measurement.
{"formula": "C31H24N9O", "space_group": "P1", "property": "relaxed structure and formation energy", "method": {"name": "r²SCAN+rVV10", "program": "dft", "known_error": "On molecular and organic crystals with hydrogen in our tests, none with a Hubbard U, it put 14 formation energies 0.1 eV per atom below their measured enthalpies, and made volumes 5% too small, on average. Its competing phases and elements may have used any of our builds. Put on one zero, their energies agreed within 0.13 meV per atom in nine of ten, but about one magnetic run in fifty ended in another state."}, "notes": ["The formation energy leaves out zero-point energy, which matters with so much hydrogen.", "The cohesive energy is relative to free atoms, and not to free molecules.", "An organic compound can lie far above the hull and still keep, since its bonds change only over high barriers.", "The groups are judged by their atoms' distances, and leave out bonds to metals.", "A label such as C1 counts that element's sites, in the structure's order.", "The formation energy is relative to graphite, H₂ molecules, O₂ molecules and N₂ molecules.", "Our list of phases has no other structure of this formula, so none was compared.", "Its gap is called direct or indirect in the zone of the magnetic cell, which is twice as large as the crystal's primitive cell and folds its bands.", "r²SCAN+rVV10 can choose the wrong magnetic order, or give one to a crystal that really has none."], "caution": "Some of these results are doubtful; see the notes after them.", "values": {"formation_energy_eV_per_atom": 0.101, "energy_above_hull_meV_per_atom": 322, "cohesive_energy_eV_per_atom": 5.15, "band_gap_eV": 0.29, "gap_is_direct": true, "least_direct_gap_eV": 0.29, "density_g_per_cm3": 1.35, "volume_Å3_per_atom": 10.2, "magnetic_order": "antiferromagnetic", "kind_of_order_is_decided_in_this_method": true, "net_moment_μB_per_formula_unit": 0.0, "covalent_groups_of_non_metals_per_formula_unit": {"C12H4N4": 2, "C7H16NO": 1}, "dimensions_of_bonding": 0, "is_polar": true, "nearest_neighbours_Å": {"C–H": 1.08, "C–N": 1.16, "C–C": 1.36, "C–O": 1.42}, "neighbours": {"C1, C3, C4, C6, C14, C15, C16 and C17": "1 H at 1.08 Å and 2 C at 1.36 to 1.43 Å (C–C–C 121°)", "C2, C5, C8, C12, C13, C18, C19 and C30": "3 C at 1.40 to 1.43 Å", "C7, C9, C10, C11, C20, C21, C28 and C29": "1 N at 1.16 Å and 1 C at 1.41 Å (N–C–C 177 to 179°)", "C22, C23 and C25": "2 H at 1.09 Å (108 to 110° apart), 1 N at 1.51 to 1.52 Å and 1 C at 1.51 to 1.52 Å (N–C–C 111 to 115°)", "C24 and C27": "2 H at 1.09 to 1.10 Å (107 to 108° apart), 1 O at 1.42 Å and 1 C at 1.51 to 1.52 Å (O–C–C 111°)", "C26": "3 H at 1.09 Å and 1 C at 1.51 Å", "C31": "3 H (1 at 1.08 and 2 at 1.09 Å) and 1 N at 1.49 Å", "H1, H2, H3, H4, H5, H6, H7, H8, H9, H10, H11, H12, H13, H14, H15, H16, H17, H18, H19, H20, H21, H22, H23 and H24": "1 C at 1.08 to 1.10 Å", "O": "2 C at 1.42 Å (111° apart)", "N1, N2, N3, N4, N5, N6, N8 and N9": "1 C at 1.16 Å", "N7": "4 C (1 at 1.49, 2 at 1.51 and 1 at 1.52 Å)"}, "lowest_mixture_of_other_formulas": [{"formula": "C", "share_of_atoms": 0.458}, {"formula": "NH3", "space_group": "P2_13", "share_of_atoms": 0.4, "formation_energy_eV_per_atom": -0.365, "structure_is_from": "the Materials Project"}, {"formula": "NH4CH2O2N", "space_group": "Ibam", "share_of_atoms": 0.085, "formation_energy_eV_per_atom": -0.731, "structure_is_from": "the Materials Project"}, {"formula": "C3H6N6", "space_group": "P2_1/c", "share_of_atoms": 0.058, "formation_energy_eV_per_atom": -0.23}], "energy_above_that_mixture_meV_per_atom": 322}, "structure": {"cell": {"a": 6.798, "b": 7.728, "c": 13.822, "alpha": 105.45, "beta": 93.53, "gamma": 106.68}, "sites": [["C", "1a", 0, 0, 0], ["C", "1a", 0.003, 0.8169, 0.0015], ["C", "1a", 0.0645, 0.1494, 0.086], ["C", "1a", 0.0777, 0.7948, 0.0948], ["C", "1a", 0.1389, 0.1272, 0.1791], ["C", "1a", 0.1447, 0.9448, 0.1802], ["C", "1a", 0.1811, 0.4574, 0.2705], ["C", "1a", 0.2005, 0.2801, 0.2687], ["C", "1a", 0.2367, 0.595, 0.6331], ["C", "1a", 0.2846, 0.2627, 0.36], ["C", "1a", 0.2967, 0.3866, 0.7247], ["C", "1a", 0.2966, 0.5693, 0.7262], ["C", "1a", 0.3593, 0.7211, 0.817], ["C", "1a", 0.3586, 0.9051, 0.8171], ["C", "1a", 0.4246, 0.0533, 0.9035], ["C", "1a", 0.4298, 0.6957, 0.9097], ["C", "1a", 0.4966, 0.844, 0.9964], ["C", "1a", 0.4969, 0.0285, 0.9965], ["C", "1a", 0.565, 0.1821, 0.0859], ["C", "1a", 0.5697, 0.3653, 0.085], ["C", "1a", 0.6354, 0.1602, 0.1786], ["C", "1a", 0.6254, 0.8842, 0.4148], ["C", "1a", 0.6977, 0.9905, 0.6036], ["C", "1a", 0.6637, 0.7571, 0.3185], ["C", "1a", 0.7321, 0.6888, 0.5063], ["C", "1a", 0.728, 0.1982, 0.6196], ["C", "1a", 0.766, 0.5708, 0.4067], ["C", "1a", 0.8652, 0.6812, 0.8194], ["C", "1a", 0.9313, 0.4785, 0.9119], ["C", "1a", 0.9359, 0.6626, 0.913], ["C", "1a", 0.985, 0.9887, 0.5042], ["H", "1a", 0, 0.1277, 0.4962], ["H", "1a", 0.0387, 0.908, 0.4405], ["H", "1a", 0.0758, 1.002, 0.5749], ["H", "1a", 0.0607, 0.2872, 0.0831], ["H", "1a", 0.0807, 0.6569, 0.0977], ["H", "1a", 0.2017, 0.9244, 0.2499], ["H", "1a", 0.3032, 0.9286, 0.748], ["H", "1a", 0.4309, 0.5569, 0.912], ["H", "1a", 0.4217, 0.1917, 0.9016], ["H", "1a", 0.4657, 0.8282, 0.4277], ["H", "1a", 0.5344, 0.9121, 0.5995], ["H", "1a", 0.5508, 0.8203, 0.0656], ["H", "1a", 0.5728, 0.6336, 0.5197], ["H", "1a", 0.5529, 0.7488, 0.2557], ["H", "1a", 0.6378, 0.2242, 0.5601], ["H", "1a", 0.6713, 0.2494, 0.6903], ["H", "1a", 0.6547, 1.0274, 0.4099], ["H", "1a", 0.7298, 0.4249, 0.4084], ["H", "1a", 0.7872, 0.9682, 0.6648], ["H", "1a", 0.8388, 0.693, 0.5695], ["H", "1a", 0.82, 0.8139, 0.3007], ["H", "1a", 0.8907, 0.2813, 0.628], ["H", "1a", 0.927, 0.6173, 0.3936], ["H", "1a", 0.9454, 0.0212, 0.9301], ["O", "1a", 0.6301, 0.5704, 0.3241], ["N", "1a", 0.1603, 0.6014, 0.2708], ["N", "1a", 0.1912, 0.6195, 0.5565], ["N", "1a", 0.2961, 0.2363, 0.7249], ["N", "1a", 0.3537, 0.2451, 0.4343], ["N", "1a", 0.5715, 0.5134, 0.0804], ["N", "1a", 0.6926, 0.1382, 0.254], ["N", "1a", 0.7626, 0.8906, 0.5066], ["N", "1a", 0.8073, 0.6942, 0.7417], ["N", "1a", 0.926, 0.326, 0.9096]], "relaxed_in": "r²SCAN+rVV10", "before_relaxation": {"source": "a measured one from the Crystallography Open Database", "space_group": "P1", "cell": {"a": 6.835, "b": 7.773, "c": 14.094, "alpha": 105.44, "beta": 93.21, "gamma": 106.43}, "sites": [["C", "1a", 0, 0, 0], ["C", "1a", 0.0005, 0.8145, 0.0007], ["C", "1a", 0.0636, 0.1472, 0.0849], ["C", "1a", 0.0713, 0.79, 0.0932], ["C", "1a", 0.1341, 0.1221, 0.177], ["C", "1a", 0.137, 0.9376, 0.1772], ["C", "1a", 0.1801, 0.4526, 0.2684], ["C", "1a", 0.192, 0.2705, 0.2649], ["C", "1a", 0.2257, 0.5775, 0.641], ["C", "1a", 0.2642, 0.2466, 0.3563], ["C", "1a", 0.2883, 0.3671, 0.7308], ["C", "1a", 0.2878, 0.5513, 0.733], ["C", "1a", 0.3526, 0.7017, 0.8215], ["C", "1a", 0.3559, 0.8874, 0.8218], ["C", "1a", 0.422, 0.0345, 0.907], ["C", "1a", 0.4226, 0.676, 0.9129], ["C", "1a", 0.4891, 0.8232, 0.9983], ["C", "1a", 0.4908, 0.0082, 0.9987], ["C", "1a", 0.5564, 0.1598, 0.0866], ["C", "1a", 0.5636, 0.3451, 0.0862], ["C", "1a", 0.6257, 0.136, 0.1784], ["C", "1a", 0.6463, 0.8674, 0.4119], ["C", "1a", 0.6766, 0.9642, 0.5972], ["C", "1a", 0.6909, 0.7358, 0.3204], ["C", "1a", 0.7079, 0.6586, 0.5059], ["C", "1a", 0.7137, 0.172, 0.6111], ["C", "1a", 0.7533, 0.5389, 0.4107], ["C", "1a", 0.8661, 0.6851, 0.8216], ["C", "1a", 0.9283, 0.4774, 0.9128], ["C", "1a", 0.9354, 0.6642, 0.9143], ["C", "1a", 0.9854, 0.9506, 0.5163], ["H", "1a", 0.0168, 0.0759, 0.5125], ["H", "1a", 0.0402, 0.8809, 0.4609], ["H", "1a", 0.0503, 0.9509, 0.581], ["H", "1a", 0.0659, 0.2739, 0.0856], ["H", "1a", 0.075, 0.6679, 0.0957], ["H", "1a", 0.1915, 0.9219, 0.2402], ["H", "1a", 0.3118, 0.9119, 0.7605], ["H", "1a", 0.4211, 0.5529, 0.9198], ["H", "1a", 0.4284, 0.1619, 0.9061], ["H", "1a", 0.4994, 0.8299, 0.4171], ["H", "1a", 0.5359, 0.8999, 0.5876], ["H", "1a", 0.5424, 0.8069, 0.0631], ["H", "1a", 0.5663, 0.6179, 0.511], ["H", "1a", 0.6152, 0.7329, 0.2639], ["H", "1a", 0.6492, 0.1959, 0.5529], ["H", "1a", 0.6607, 0.2159, 0.6684], ["H", "1a", 0.694, 0.9949, 0.4097], ["H", "1a", 0.7125, 0.4149, 0.4122], ["H", "1a", 0.7424, 0.9419, 0.6531], ["H", "1a", 0.784, 0.6609, 0.5647], ["H", "1a", 0.8285, 0.7769, 0.3112], ["H", "1a", 0.8523, 0.2339, 0.617], ["H", "1a", 0.8995, 0.5789, 0.4052], ["H", "1a", 0.9496, 0.0159, 0.9373], ["O", "1a", 0.6357, 0.5475, 0.3257], ["N", "1a", 0.1674, 0.5998, 0.2722], ["N", "1a", 0.1774, 0.6011, 0.5665], ["N", "1a", 0.289, 0.2181, 0.7302], ["N", "1a", 0.3225, 0.2241, 0.4294], ["N", "1a", 0.5674, 0.4929, 0.0828], ["N", "1a", 0.6815, 0.1132, 0.2519], ["N", "1a", 0.7569, 0.8626, 0.507], ["N", "1a", 0.8108, 0.7, 0.7462], ["N", "1a", 0.9214, 0.3262, 0.9106]]}}, "measured": ["Measured at 10 K: a = 6.835 Å, b = 7.773 Å, c = 14.094 Å, α = 105.44°, β = 93.21° and γ = 106.43° (Figgis et al., Acta Crystallographica C, 2001; COD 2012168). The relaxed volume is 3.3% smaller. In the measured cell, the relaxed fractional coordinates put every atom but H within 0.28 Å of its measured place, and every H within 0.47 Å. A measured place of H is often rough, above all where it was found with X-rays, which hardly see H and put it too near the atom that it is bonded to."], "notes_on_the_results": {"notes": ["DFT reaches this structure both by itself and after a learned potential has taken the relaxation's first steps. No distortion of lower symmetry was looked for, except any that an order of spins or orbitals brings, so the crystal may be unstable against one.", "The hull is built from a list of measured and predicted phases of these elements, in the same method. Most of those were relaxed by a learned potential and then loosely by DFT, which in a few left the potential's cell as it was. Unlike the crystal, the competing phases and elements weren't searched for opposed orders of spins that no one atom holds, which could lower some of them.", "The strongest bonds, judged by their lengths, form separate C₇H₁₆ON and C₁₂H₄N₄ groups, and the shortest contact between those is H–N at 2.40 Å. Between atoms other than H it is C–O at 2.91 Å.", "Each spin is spread over several atoms or lies between them. The spin density's absolute value adds up to 1.44 μB per formula unit, and the moments within atomic spheres, without their signs, to 0.48. The state that counts as parallel spins has a net moment of 1.00 μB per formula unit, though part of that state's own spin density is opposed, so that its absolute value adds up to 1.52.", "In r²SCAN+rVV10, a gap as narrow as this crystal's is often half the real one, or less.", "Another opposed order of its spins, which wasn't relaxed, may lie as low, and would have somewhat different moments and bands."]}, "run_times": {"relaxation_and_ground_state": ["The learned potential PET-MAD, first guess at the structure, which DFT may not use (65 atoms): 53 s on 4 vCPUs (Intel Xeon).", "r²SCAN+rVV10 single point, 5 runs (65 atoms): from 17 s (24 k-points, light settings) to 57 s (18 k-points, spin-polarised) on 16 vCPUs (Intel Xeon), summing to 3.1 min.", "r²SCAN+rVV10 relaxation, 7 runs (65 atoms): from 55 s (72 k-points, 2 steps) to 5.2 min (32 k-points, spin-polarised, 13 steps) on 16 vCPUs, summing to 20 min.", "r²SCAN+rVV10 single point, 20 runs (130 atoms, spin-polarised): from 15 s (6 k-points, light settings) to 4.3 min (36 k-points) on 16 vCPUs (Intel Xeon), summing to 22 min.", "r²SCAN+rVV10 single point, 7 runs (65 atoms, spin-polarised, light settings): from 32 s (12 k-points) to 1.9 min (18 k-points) on 4 vCPUs (Intel Xeon), summing to 8.1 min.", "r²SCAN+rVV10 relaxation (130 atoms, 36 k-points, spin-polarised, 9 steps): 16 min on 16 vCPUs (Intel Xeon).", "r²SCAN+rVV10 single point with band energies, 2 runs (130 atoms, 36 k-points, spin-polarised): 4.5 min (bands at 56 k-points) and 10 min (bands at 78 k-points) on 16 vCPUs (Intel Xeon).", "Together these used 21 vCPU-hours."]}}